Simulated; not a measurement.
{"formula": "SrZnPF", "space_group": "P4/nmm", "property": "point defect", "of": {"defect": "Fe on Zn's site"}, "method": {"name": "r²SCAN supercell at one k-point, searched from several starting structures in PBEsol, corrected for its size, and set against HSE06's band edges", "program": "VASP 6.6.1, with our DFT code for the band edges and the permittivity, and pydefect 0.10.1 for the correction", "known_error": "Twenty-nine levels of Ti to Cu, nearly all in tetrahedral semiconductors, were 0.2 eV from measured ones on average, but both in gaps of over 3.5 eV were 0.8 too high; formation energies were 0.5 eV off for Schottky and Frenkel pairs, nearly all in halides, and a like calculation of neutral oxygen vacancies was 0.8 eV off."}, "notes": ["Charges from +2 to −2 were calculated, in a supercell of 64 atoms whose images lie 11.4 Å apart. There, at one mean-value k-point, away from Γ, VASP relaxed 25 defect structures with PBEsol, and then, with r²SCAN, the best at each charge that the defect held. A relaxation stops, often at its first step in the second functional, once it is predicted to gain under 4 meV more in the first or 8 meV in the second, and that gain is counted. One that runs out of steps may have up to 50 meV left. The size correction (after Kumagai and Oba) uses a static permittivity of 12.1 to 16.5 by axis.", "Where Fe has a partly filled d or f shell, its levels are less sure, since r²SCAN misplaces such a shell.", "An electron that might trap itself beside it wasn't sought. Only the nearest neighbours are listed, so longer bonds may be left out.", "The remaining notes are on the crystal's structure and ground state.", "The gap in r²SCAN is typically 20 to 30% too narrow, by our tests."], "values": {"host_band_gap_eV": 1.71, "stable_charges": [1, 0, -1], "transition_levels": [{"charges": "+1/0", "above_valence_band_eV": 0.76, "below_conduction_band_eV": 0.95}, {"charges": "0/-1", "above_valence_band_eV": 1.37, "below_conduction_band_eV": 0.34}], "formation_energy_with_fermi_level_at_valence_band_top_eV": {"+1": -0.28, "0": 0.48, "-1": 1.85, "-2": 4.11}, "formation_energy_with_fermi_level_in_mid_gap_eV": 0.48, "growth_for_these_energies": {"favours_the_defect": "most", "chemical_potentials_from_elements_at_0_K_eV": {"Fe": 0.0, "Zn": -0.15}, "in_equilibrium_with": ["solid SrF₂ from the Materials Project", "solid SrFe₂P₂ from the Materials Project"]}, "unpaired_electrons": {"+1": 5, "0": 4, "-1": 3}, "capture_of_a_carrier": {"charge_before": 1, "captures": "electron", "zero_phonon_line_eV": 0.95, "relaxation_energy_eV": 0.28, "mean_phonon_energy_meV": 29, "huang_rhys_factor": 9.7, "classical_barrier_to_nonradiative_capture_eV": 0.4, "emission_peak_if_radiative_eV": 0.67, "emission_width_at_300_K_eV": 0.3}}, "structure": {"origin_choice": 2, "cell": {"a": 4.013, "c": 9.014}, "sites": [["Sr", "2c", 0.25, 0.25, 0.3412], ["Zn", "2a", 0.75, 0.25, 0], ["P", "2c", 0.25, 0.25, 0.8392], ["F", "2b", 0.75, 0.25, 0.5]], "relaxed_in": "r²SCAN", "starting_structure": "a measured one from the Crystallography Open Database"}, "ground_state": {"method": "r²SCAN", "program": "our DFT code", "energy_above_hull_meV_per_atom": 0, "magnetic_order": "none"}, "notes_on_the_results": {"notes": ["Aligned by the mean electrostatic potential, HSE06's valence-band top lies 0.29 eV below r²SCAN's, and its conduction-band bottom 0.23 eV above r²SCAN's, whose gap is 1.19 eV with the supercell's settings. Unless it is said below, a deep level stays put while those edges move, so its depth changes by that edge's shift.", "At a charge of 0, with four unpaired electrons and 90% of the atoms' spin on one Fe, it has 4 P at 2.44 to 2.48 Å and 4 Zn at 2.83 Å, where Zn had 4 P at 2.48 Å and 4 Zn at 2.84 Å. At a charge of −1, with three unpaired electrons and 94% of the atoms' spin on one Fe, it has 4 P at 2.50 Å and 4 Zn at 2.77 Å, where Zn had 4 P at 2.48 Å and 4 Zn at 2.84 Å. At a charge of +1, with five unpaired electrons and 82% of the atoms' spin on one Fe, it has 4 P at 2.40 Å and 4 Zn at 2.85 Å, where Zn had 4 P at 2.48 Å and 4 Zn at 2.84 Å.", "At a charge of +1 the defect can capture an electron from the conduction-band bottom, which frees 0.95 eV. The atoms then move, by 1.2 amu^½ Å in mass-weighted distance, and give 0.28 eV to phonons, so the emission peaks at 0.67 eV. Of that relaxation, 0.16 eV is the correction for the cell's size, mostly for the ions' polarisation beyond it. The motion and its forces are only those within the cell. By the forces that set off that motion, the phonons' mean energy is 29 meV, and so the Huang–Rhys factor is 9.7. That makes the band 0.21 eV wide at half its height in the cold, and 0.30 eV at 300 K. The two states' parabolas cross 0.40 eV up, which is the classical barrier to capture without light. Any error in HSE06's gap passes into these energies. Stiff modes rule the phonons' mean energy, so the Huang–Rhys factor is a lower bound. This isn't the light of a transition within Fe's own d or f shells, which wasn't calculated. In our tests in GaN, this method's emission peaks were 0.15 to 0.9 eV too low.", "F₂ is taken as no richer than at 1000 K and 1 bar, and all else is at 0 K. With the Fermi level less than 0.28 eV above the valence-band top its energy is below zero, so it would form until it had pushed the Fermi level back."]}, "run_times": {"this_property": ["Our DFT code, r²SCAN single point (8 atoms, 64 k-points): 5 s on 4 vCPUs (AMD EPYC).", "Our DFT code, HSE06 single point (8 atoms, 147 k-points): 21 s on 16 vCPUs (AMD EPYC).", "Our DFT code, r²SCAN single point with band energies (8 atoms, 128 k-points, bands at 4 k-points): 7 s on 4 vCPUs (AMD EPYC).", "Our DFT code, r²SCAN DFPT Γ-point phonons, permittivity and Born charges with their ground state (8 atoms, 144 k-points, 1,152-point k-mesh for the density and further k-points of its own for the field's response): 47 s on 16 vCPUs (AMD EPYC).", "pydefect, finite-size charge corrections, 25 runs: 2 to 4 s each on 4 vCPUs, summing to 66 s.", "Its runs, timed or not, include those on the perfect crystal, and any on an element, but not those behind its hull of competing phases."]}}